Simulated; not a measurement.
{"material": "amorphous MgO on InAlAs₂", "family": "amorphous insulators on silicon, germanium and other cubic channels", "design": {"channel": "InAlAs2", "host": "Mg", "guest": null, "share": 0.4, "nitrogen": 0}, "what": "one periodic stack of amorphous MgO and InAlAs₂(001), with two interfaces", "formula": "Al24In24Mg91As40O103", "method": "A stack is periodic, with two abrupt interfaces on InAlAs₂(001), and has no native oxide, interlayer, hydrogen or fixed charge. Both of the channel's faces end in Al and In. The insulator has just enough extra anions to take the electrons of the faces' cut bonds. The channel is an unstrained, ordered cell of eight atoms, and not a random alloy. The insulator was melted and quenched between the faces by the learned potential PET-MAD, with every mass set to 25 u, under restraints that keep the channel whole, its back bonds free of anions, the anions apart and the film unpolarised. Then r²SCAN relaxed it for up to about eight steps at one k-point, with the channel's inner planes held, and lined up the two sides by the potentials at their atoms. The insulator's edges are medians over 6 cells of the glass alone, which PET-MAD quenched and r²SCAN relaxed. They are from PBE0 with 1/ε∞ of exact exchange, in one snapshot of PET-MAD's zero-point and 300 K vibrations. The channel's edges are HSE06's at r²SCAN's lattice, with the valence edge raised as spin–orbit coupling raises r²SCAN's. The code is our DFT code, but for the channel's lattice and spin–orbit shift and the glass's ε∞, which are VASP's.", "check_against_measurements": {"summary": "This method failed its check, against internal photoemission from one group on 12 channels and photoemission from seven groups on silicon. Between channels, a change in the insulator's conduction edge over the channel's valence edge was 0.68 eV off (root mean square), where 0.5 was allowed and predicting no change gives 0.70. A change of insulator was 0.69 eV off for electrons, against 0.64, and 0.87 for holes, against 0.92. Without silica, both were about twice as far off as predicting no change. Against internal photoemission, the conduction edges of insulators other than silica lay 0.5 eV too low on silicon, on average, and 0.5 eV too high on germanium. Barriers for holes were 0.7 eV too high on average, and Al₂O₃'s and HfO₂'s on silicon 0.9 to 2.3 eV too high. Nine of the alloy channels weren't compared, SiGe among them. The channel's gap, which the barrier for electrons subtracts, is unchecked, as are the density, the permittivity and the bonds.", "properties": {}}, "caveats": ["The potential feels no long-range field, and it sets where the ions near the interface end up, and so the interface's dipole. Melting eight pairs again in r²SCAN moved their mean barriers by up to 0.7 eV, and the standard errors leave that out.", "A stack has a gap if r²SCAN gives it over 0.3 eV at its one k-point. The others are averaged in, and the mean is unsound if they are the majority.", "By our own rule, a cell is partly crystallised if its cations' strongest Bragg peak is over half a perfect crystal's. Glassy ones have 0.15 to 0.4 of it, and some lie between.", "The hybrid's gaps of these glasses can miss those of real films by about 2 eV either way. Silica's is 9.9 eV against a measured 8.9 (Afanas'ev and Stesmans, 2000)."], "this_stack": {"electron_barrier_ev": 0.95, "hole_barrier_ev": 3.35, "r2scan_gap_at_one_k_point_ev": 1.839}, "mean_of_all_stacks": {"electron_barrier_ev": 1.332, "hole_barrier_ev": 2.968, "percent_with_a_gap": 100.0}, "partly_crystallised": false, "strongest_bragg_peak_of_the_cations": 0.181, "mean_atom_of_the_channel_faces": {"bonds_to_insulator_anions": 2.0, "bonds_to_insulator_cations": 0.812, "bonds_along_the_face": 0.0, "share_with_under_four_bonds": 0.0}, "largest_force_left_ev_angstrom": 0.075, "quench_ps": 13.8, "structure_from_learned_potential": {"lattice_angstrom": [[11.771, 0.0, 0.0], [0.0, 11.771, 0.0], [0.0, 0.0, 34.93]], "sites_fractional": [["Al", 0.0095, 0.019, 0.4206], ["In", 0.235, 0.2152, 0.4216], ["Al", 0.9596, 0.4773, 0.4249], ["In", 0.2333, 0.744, 0.4057], ["Al", 0.5041, 0.9922, 0.4421], ["In", 0.7482, 0.2605, 0.4196], ["Al", 0.5097, 0.5275, 0.4162], ["In", 0.7441, 0.7225, 0.4083], ["As", 0.1104, 0.3698, 0.385], ["As", 0.398, 0.112, 0.3851], ["As", 0.0972, 0.8813, 0.3748], ["As", 0.3834, 0.6255, 0.3718], ["As", 0.6053, 0.375, 0.3786], ["As", 0.8822, 0.1295, 0.3779], ["As", 0.6059, 0.8743, 0.3801], ["As", 0.8941, 0.6087, 0.3741], ["Al", 0.9997, 0.2517, 0.3375], ["In", 0.2551, 0.0037, 0.3379], ["Al", 0.9965, 0.7469, 0.334], ["In", 0.24, 0.488, 0.3372], ["Al", 0.4947, 0.2432, 0.3382], ["In", 0.7463, 0.9964, 0.3382], ["Al", 0.5038, 0.7549, 0.3348], ["In", 0.7435, 0.4916, 0.3349], ["As", 0.1142, 0.125, 0.2949], ["As", 0.3858, 0.375, 0.2949], ["As", 0.1142, 0.625, 0.2949], ["As", 0.3858, 0.875, 0.2949], ["As", 0.6142, 0.125, 0.2949], ["As", 0.8858, 0.375, 0.2949], ["As", 0.6142, 0.625, 0.2949], ["As", 0.8858, 0.875, 0.2949], ["Al", 0.0, 0.0, 0.2527], ["In", 0.25, 0.25, 0.2527], ["Al", 0.0, 0.5, 0.2527], ["In", 0.25, 0.75, 0.2527], ["Al", 0.5, 0.0, 0.2527], ["In", 0.75, 0.25, 0.2527], ["Al", 0.5, 0.5, 0.2527], ["In", 0.75, 0.75, 0.2527], ["As", 0.1142, 0.375, 0.2106], ["As", 0.3858, 0.125, 0.2106], ["As", 0.1142, 0.875, 0.2106], ["As", 0.3858, 0.625, 0.2106], ["As", 0.6142, 0.375, 0.2106], ["As", 0.8858, 0.125, 0.2106], ["As", 0.6142, 0.875, 0.2106], ["As", 0.8858, 0.625, 0.2106], ["Al", 0.0, 0.25, 0.1685], ["In", 0.25, 0.0, 0.1685], ["Al", 0.0, 0.75, 0.1685], ["In", 0.25, 0.5, 0.1685], ["Al", 0.5, 0.25, 0.1685], ["In", 0.75, 0.0, 0.1685], ["Al", 0.5, 0.75, 0.1685], ["In", 0.75, 0.5, 0.1685], ["As", 0.1142, 0.125, 0.1264], ["As", 0.3858, 0.375, 0.1264], ["As", 0.1142, 0.625, 0.1264], ["As", 0.3858, 0.875, 0.1264], ["As", 0.6142, 0.125, 0.1264], ["As", 0.8858, 0.375, 0.1264], ["As", 0.6142, 0.625, 0.1264], ["As", 0.8858, 0.875, 0.1264], ["Al", 0.9991, 0.0023, 0.0843], ["In", 0.257, 0.245, 0.0825], ["Al", 0.0057, 0.5004, 0.0839], ["In", 0.2436, 0.7567, 0.0818], ["Al", 0.5003, 0.0002, 0.0808], ["In", 0.752, 0.2467, 0.0833], ["Al", 0.5041, 0.4981, 0.0831], ["In", 0.7498, 0.7487, 0.0828], ["As", 0.1251, 0.3788, 0.0422], ["As", 0.3909, 0.1299, 0.0333], ["As", 0.1099, 0.8899, 0.039], ["As", 0.3817, 0.6217, 0.0421], ["As", 0.6253, 0.3761, 0.0394], ["As", 0.8874, 0.1223, 0.0406], ["As", 0.6162, 0.8735, 0.04], ["As", 0.8915, 0.6222, 0.0412], ["Al", 0.0091, 0.2505, 0.0015], ["In", 0.222, 0.0355, 0.9921], ["Al", 0.973, 0.7727, 0.9991], ["In", 0.2846, 0.4709, 0.9971], ["Al", 0.5052, 0.2717, 0.9917], ["In", 0.7633, 0.9871, 0.9969], ["Al", 0.5087, 0.729, 0.9999], ["In", 0.7949, 0.4674, 0.9984], ["O", 0.6642, 0.3777, 0.8086], ["Mg", 0.5861, 0.7472, 0.9306], ["Mg", 0.3109, 0.3661, 0.745], ["Mg", 0.8799, 0.1357, 0.4864], ["O", 0.0584, 0.2962, 0.8911], ["O", 0.638, 0.9518, 0.4634], ["Mg", 0.7486, 0.5432, 0.6559], ["Mg", 0.5758, 0.0408, 0.8473], ["O", 0.5377, 0.6998, 0.587], ["O", 0.1687, 0.6835, 0.6669], ["Mg", 0.8156, 0.8431, 0.6741], ["O", 0.333, 0.5828, 0.6083], ["O", 0.4808, 0.094, 0.4796], ["Mg", 0.6221, 0.0195, 0.6606], ["O", 0.7379, 0.7586, 0.9042], ["O", 0.0481, 0.8482, 0.8175], ["O", 0.0229, 0.179, 0.5104], ["O", 0.8698, 0.8547, 0.9774], ["Mg", 0.0962, 0.9243, 0.7719], ["Mg", 0.838, 0.8956, 0.9211], ["O", 0.5785, 0.5165, 0.6651], ["Mg", 0.5708, 0.4809, 0.9484], ["Mg", 0.793, 0.9159, 0.4829], ["Mg", 0.027, 0.6927, 0.7909], ["O", 0.9617, 0.2174, 0.5956], ["O", 0.7603, 0.9856, 0.6943], ["O", 0.1152, 0.6031, 0.8281], ["O", 0.3084, 0.2268, 0.9064], ["O", 0.5261, 0.0272, 0.7103], ["Mg", 0.6744, 0.0509, 0.7389], ["O", 0.9426, 0.1164, 0.8239], ["O", 0.7339, 0.2041, 0.4745], ["O", 0.9879, 0.8879, 0.6772], ["Mg", 0.8854, 0.5594, 0.7192], ["Mg", 0.031, 0.9919, 0.8528], ["Mg", 0.5805, 0.7827, 0.4628], ["O", 0.9882, 0.9149, 0.8986], ["Mg", 0.3019, 0.7284, 0.6374], ["O", 0.8405, 0.6744, 0.6776], ["O", 0.4302, 0.5547, 0.8154], ["Mg", 0.1024, 0.6023, 0.9304], ["Mg", 0.9296, 0.253, 0.8573], ["O", 0.1717, 0.4712, 0.5046], ["Mg", 0.4573, 0.6141, 0.7021], ["O", 0.7973, 0.2826, 0.8902], ["Mg", 0.2899, 0.225, 0.5923], ["Mg", 0.1983, 0.5155, 0.6426], ["O", 0.119, 0.1841, 0.975], ["Mg", 0.3263, 0.4336, 0.4874], ["O", 0.3053, 0.2193, 0.7129], ["O", 0.2677, 0.9374, 0.6903], ["Mg", 0.8926, 0.3846, 0.9231], ["Mg", 0.3037, 0.9805, 0.6387], ["O", 0.4245, 0.8724, 0.4622], ["Mg", 0.5066, 0.5628, 0.6182], ["O", 0.2782, 0.0251, 0.5213], ["O", 0.1879, 0.3217, 0.5636], ["Mg", 0.1756, 0.5813, 0.719], ["O", 0.7162, 0.5436, 0.8585], ["Mg", 0.5413, 0.5915, 0.8596], ["Mg", 0.0324, 0.3613, 0.5825], ["O", 0.2104, 0.8524, 0.6075], ["O", 0.4022, 0.4737, 0.5379], ["O", 0.4562, 0.4746, 0.4581], ["Mg", 0.2852, 0.7992, 0.7697], ["Mg", 0.7924, 0.7368, 0.6027], ["O", 0.776, 0.806, 0.5501], ["O", 0.298, 0.8035, 0.8246], ["O", 0.1986, 0.7273, 0.9042], ["O", 0.9749, 0.7503, 0.6034], ["Mg", 0.0729, 0.1854, 0.6354], ["Mg", 0.1166, 0.0403, 0.4962], ["O", 0.4646, 0.7082, 0.8937], ["O", 0.2446, 0.95, 0.9382], ["O", 0.1324, 0.0784, 0.4399], ["Mg", 0.1657, 0.2928, 0.9351], ["O", 0.0591, 0.0538, 0.7396], ["O", 0.0566, 0.9551, 0.543], ["O", 0.552, 0.5458, 0.7446], ["O", 0.7892, 0.4329, 0.6993], ["Mg", 0.0229, 0.9019, 0.6231], ["O", 0.8008, 0.04, 0.5263], ["O", 0.1945, 0.4716, 0.7646], ["O", 0.6032, 0.6293, 0.4348], ["O", 0.4547, 0.3037, 0.7696], ["O", 0.1008, 0.5404, 0.594], ["Mg", 0.9766, 0.1715, 0.771], ["Mg", 0.3362, 0.7433, 0.4893], ["O", 0.7458, 0.4774, 0.9404], ["O", 0.6226, 0.0902, 0.7916], ["O", 0.0319, 0.5249, 0.6914], ["Mg", 0.0284, 0.4401, 0.7783], ["Mg", 0.0339, 0.3582, 0.6909], ["O", 0.2711, 0.2725, 0.4779], ["O", 0.8237, 0.1318, 0.7502], ["O", 0.4291, 0.3887, 0.9721], ["Mg", 0.4318, 0.9616, 0.5127], ["O", 0.1329, 0.7537, 0.7471], ["Mg", 0.5061, 0.6715, 0.7804], ["Mg", 0.3022, 0.3242, 0.6689], ["Mg", 0.8403, 0.142, 0.6264], ["O", 0.2097, 0.6941, 0.4591], ["O", 0.5747, 0.2049, 0.865], ["O", 0.1912, 0.0738, 0.8531], ["Mg", 0.4269, 0.8816, 0.7057], ["Mg", 0.1042, 0.8489, 0.9297], ["Mg", 0.3409, 0.7879, 0.9275], ["Mg", 0.1012, 0.6152, 0.4925], ["Mg", 0.7023, 0.1698, 0.9186], ["O", 0.144, 0.3346, 0.6486], ["O", 0.7277, 0.5254, 0.5116], ["Mg", 0.7852, 0.069, 0.8104], ["O", 0.5661, 0.9581, 0.5475], ["Mg", 0.8338, 0.2731, 0.7167], ["O", 0.6012, 0.4193, 0.5934], ["Mg", 0.8043, 0.5994, 0.9038], ["Mg", 0.4672, 0.3543, 0.5704], ["O", 0.2615, 0.6952, 0.5374], ["O", 0.9143, 0.5738, 0.7736], ["O", 0.0616, 0.7216, 0.9647], ["O", 0.9507, 0.3903, 0.8249], ["O", 0.8741, 0.3682, 0.4416], ["Mg", 0.8077, 0.4815, 0.8141], ["O", 0.9279, 0.9886, 0.4603], ["Mg", 0.2615, 0.5239, 0.8149], ["O", 0.7642, 0.7611, 0.4669], ["Mg", 0.5256, 0.0778, 0.5873], ["O", 0.5761, 0.7453, 0.8239], ["Mg", 0.7412, 0.4669, 0.5661], ["Mg", 0.3616, 0.1695, 0.5081], ["O", 0.7471, 0.0269, 0.9397], ["O", 0.46, 0.8161, 0.9637], ["Mg", 0.6438, 0.0855, 0.5009], ["Mg", 0.5731, 0.2384, 0.8069], ["Mg", 0.5579, 0.3428, 0.6438], ["Mg", 0.295, 0.977, 0.8236], ["Mg", 0.6666, 0.3754, 0.8686], ["O", 0.9319, 0.1898, 0.6735], ["O", 0.8053, 0.5732, 0.6035], ["O", 0.9198, 0.3425, 0.9763], ["O", 0.5063, 0.7047, 0.5082], ["O", 0.2042, 0.0922, 0.6125], ["Mg", 0.332, 0.4487, 0.8987], ["O", 0.9097, 0.4288, 0.5493], ["Mg", 0.8451, 0.6537, 0.4984], ["Mg", 0.2017, 0.9762, 0.568], ["Mg", 0.0623, 0.4615, 0.8622], ["Mg", 0.9509, 0.5795, 0.5726], ["Mg", 0.7435, 0.9706, 0.5785], ["Mg", 0.921, 0.0421, 0.7055], ["Mg", 0.1406, 0.7141, 0.576], ["Mg", 0.1383, 0.8293, 0.6958], ["O", 0.9667, 0.5319, 0.904], ["O", 0.4237, 0.978, 0.861], ["O", 0.5893, 0.2773, 0.6942], ["Mg", 0.474, 0.1908, 0.7235], ["Mg", 0.8581, 0.4238, 0.4954], ["O", 0.4443, 0.7497, 0.6648], ["O", 0.431, 0.1936, 0.5585], ["Mg", 0.9996, 0.6602, 0.6555], ["O", 0.4691, 0.976, 0.6284], ["Mg", 0.2288, 0.0686, 0.7265], ["Mg", 0.2348, 0.4879, 0.5587], ["Mg", 0.6079, 0.7881, 0.5459], ["O", 0.5838, 0.6305, 0.9721], ["O", 0.2349, 0.4095, 0.8544], ["Mg", 0.4085, 0.6389, 0.5557], ["Mg", 0.943, 0.8365, 0.5508], ["O", 0.2139, 0.4665, 0.94], ["Mg", 0.9579, 0.0925, 0.5575], ["O", 0.9845, 0.3172, 0.7422], ["O", 0.7244, 0.9639, 0.8482], ["Mg", 0.5718, 0.5512, 0.4917], ["Mg", 0.1332, 0.3072, 0.5103], ["Mg", 0.4743, 0.2634, 0.9063], ["Mg", 0.7043, 0.8042, 0.8518], ["Mg", 0.5389, 0.8196, 0.626], ["O", 0.4137, 0.7461, 0.7412], ["O", 0.2598, 0.9675, 0.7699], ["O", 0.574, 0.2278, 0.95], ["O", 0.9905, 0.6876, 0.5297], ["O", 0.3056, 0.4824, 0.6932], ["O", 0.6771, 0.1036, 0.6129], ["Mg", 0.4425, 0.809, 0.8506], ["Mg", 0.5234, 0.4458, 0.7879], ["O", 0.9003, 0.9942, 0.6015], ["Mg", 0.6253, 0.4318, 0.7128], ["O", 0.5057, 0.4367, 0.8948], ["Mg", 0.1607, 0.7493, 0.8509], ["Mg", 0.1996, 0.2447, 0.8622], ["O", 0.4008, 0.3137, 0.6244], ["O", 0.9569, 0.5562, 0.4671], ["Mg", 0.3012, 0.0535, 0.8977], ["O", 0.7023, 0.8524, 0.6291]]}, "structure_after_r2scan": {"lattice_angstrom": [[11.771, 0.0, 0.0], [0.0, 11.771, 0.0], [0.0, 0.0, 34.93]], "sites_fractional": [["Al", 0.0104, 0.0227, 0.4214], ["In", 0.2332, 0.218, 0.4245], ["Al", 0.9562, 0.4798, 0.4278], ["In", 0.2316, 0.7439, 0.4087], ["Al", 0.4962, 0.9921, 0.4437], ["In", 0.7475, 0.263, 0.4212], ["Al", 0.5036, 0.528, 0.4188], ["In", 0.739, 0.7205, 0.4111], ["As", 0.1086, 0.3717, 0.387], ["As", 0.396, 0.1153, 0.387], ["As", 0.0976, 0.8813, 0.3766], ["As", 0.3817, 0.6281, 0.3736], ["As", 0.6029, 0.3769, 0.3806], ["As", 0.8811, 0.1321, 0.379], ["As", 0.6047, 0.8732, 0.381], ["As", 0.8922, 0.6111, 0.3765], ["Al", 0.9999, 0.2528, 0.3381], ["In", 0.2556, 0.0035, 0.3389], ["Al", 0.9965, 0.7472, 0.3349], ["In", 0.2405, 0.4892, 0.3381], ["Al", 0.4952, 0.2443, 0.3388], ["In", 0.746, 0.9962, 0.3388], ["Al", 0.503, 0.7542, 0.3352], ["In", 0.7437, 0.4921, 0.3361], ["As", 0.1142, 0.125, 0.2949], ["As", 0.3858, 0.375, 0.2949], ["As", 0.1142, 0.625, 0.2949], ["As", 0.3858, 0.875, 0.2949], ["As", 0.6142, 0.125, 0.2949], ["As", 0.8858, 0.375, 0.2949], ["As", 0.6142, 0.625, 0.2949], ["As", 0.8858, 0.875, 0.2949], ["Al", 0.0, 0.0, 0.2527], ["In", 0.25, 0.25, 0.2527], ["Al", 0.0, 0.5, 0.2527], ["In", 0.25, 0.75, 0.2527], ["Al", 0.5, 0.0, 0.2527], ["In", 0.75, 0.25, 0.2527], ["Al", 0.5, 0.5, 0.2527], ["In", 0.75, 0.75, 0.2527], ["As", 0.1142, 0.375, 0.2106], ["As", 0.3858, 0.125, 0.2106], ["As", 0.1142, 0.875, 0.2106], ["As", 0.3858, 0.625, 0.2106], ["As", 0.6142, 0.375, 0.2106], ["As", 0.8858, 0.125, 0.2106], ["As", 0.6142, 0.875, 0.2106], ["As", 0.8858, 0.625, 0.2106], ["Al", 0.0, 0.25, 0.1685], ["In", 0.25, 0.0, 0.1685], ["Al", 0.0, 0.75, 0.1685], ["In", 0.25, 0.5, 0.1685], ["Al", 0.5, 0.25, 0.1685], ["In", 0.75, 0.0, 0.1685], ["Al", 0.5, 0.75, 0.1685], ["In", 0.75, 0.5, 0.1685], ["As", 0.1142, 0.125, 0.1264], ["As", 0.3858, 0.375, 0.1264], ["As", 0.1142, 0.625, 0.1264], ["As", 0.3858, 0.875, 0.1264], ["As", 0.6142, 0.125, 0.1264], ["As", 0.8858, 0.375, 0.1264], ["As", 0.6142, 0.625, 0.1264], ["As", 0.8858, 0.875, 0.1264], ["Al", 0.9987, 0.0022, 0.0848], ["In", 0.2567, 0.2448, 0.0831], ["Al", 0.0045, 0.5008, 0.0845], ["In", 0.243, 0.757, 0.0828], ["Al", 0.4993, 0.0005, 0.0817], ["In", 0.7509, 0.2477, 0.0842], ["Al", 0.5027, 0.4988, 0.0835], ["In", 0.7492, 0.7494, 0.0837], ["As", 0.1234, 0.3788, 0.0438], ["As", 0.3899, 0.1284, 0.0347], ["As", 0.1098, 0.8885, 0.0404], ["As", 0.3789, 0.6223, 0.0434], ["As", 0.6227, 0.3757, 0.0409], ["As", 0.8844, 0.1216, 0.0423], ["As", 0.6142, 0.8732, 0.0416], ["As", 0.8888, 0.6218, 0.0428], ["Al", 0.0054, 0.25, 0.0045], ["In", 0.2194, 0.0354, 0.9947], ["Al", 0.971, 0.7716, 0.0018], ["In", 0.2817, 0.4715, 0.9993], ["Al", 0.5021, 0.2707, 0.9942], ["In", 0.7606, 0.9864, 0.999], ["Al", 0.5065, 0.73, 0.0023], ["In", 0.7904, 0.4678, 0.0005], ["O", 0.6571, 0.3763, 0.8123], ["Mg", 0.5846, 0.75, 0.9334], ["Mg", 0.3051, 0.362, 0.7484], ["Mg", 0.877, 0.1387, 0.4879], ["O", 0.0486, 0.295, 0.8956], ["O", 0.6323, 0.9547, 0.464], ["Mg", 0.7368, 0.5398, 0.6606], ["Mg", 0.5692, 0.0369, 0.8489], ["O", 0.5257, 0.6893, 0.5904], ["O", 0.1575, 0.6735, 0.6713], ["Mg", 0.8108, 0.8323, 0.6807], ["O", 0.3182, 0.5688, 0.6114], ["O", 0.4738, 0.0913, 0.4824], ["Mg", 0.6206, 0.9966, 0.663], ["O", 0.7361, 0.7582, 0.907], ["O", 0.0393, 0.8466, 0.8212], ["O", 0.0179, 0.1775, 0.514], ["O", 0.8677, 0.8546, 0.9807], ["Mg", 0.0883, 0.9198, 0.7751], ["Mg", 0.8366, 0.8931, 0.9241], ["O", 0.5669, 0.5086, 0.6687], ["Mg", 0.5659, 0.4819, 0.9512], ["Mg", 0.7897, 0.922, 0.4801], ["Mg", 0.0201, 0.6889, 0.7945], ["O", 0.9515, 0.2082, 0.5988], ["O", 0.7567, 0.9783, 0.699], ["O", 0.1088, 0.6026, 0.8324], ["O", 0.3032, 0.2308, 0.9091], ["O", 0.5193, 0.0163, 0.7128], ["Mg", 0.6657, 0.0455, 0.7413], ["O", 0.9344, 0.1153, 0.8279], ["O", 0.73, 0.2068, 0.4766], ["O", 0.9801, 0.8876, 0.6817], ["Mg", 0.8817, 0.5489, 0.7224], ["Mg", 0.0225, 0.99, 0.856], ["Mg", 0.5752, 0.7846, 0.4653], ["O", 0.9869, 0.9133, 0.9025], ["Mg", 0.2855, 0.716, 0.639], ["O", 0.8383, 0.6647, 0.6824], ["O", 0.4219, 0.5525, 0.8197], ["Mg", 0.1008, 0.6023, 0.9331], ["Mg", 0.9216, 0.2517, 0.8607], ["O", 0.1639, 0.47, 0.5103], ["Mg", 0.4436, 0.604, 0.7051], ["O", 0.7906, 0.2822, 0.8937], ["Mg", 0.2827, 0.2175, 0.5955], ["Mg", 0.185, 0.5018, 0.6469], ["O", 0.1158, 0.1827, 0.9785], ["Mg", 0.3198, 0.4346, 0.4913], ["O", 0.2992, 0.2119, 0.7175], ["O", 0.2561, 0.9309, 0.6937], ["Mg", 0.8897, 0.3823, 0.9262], ["Mg", 0.2915, 0.9702, 0.6416], ["O", 0.4191, 0.8708, 0.4645], ["Mg", 0.4931, 0.5504, 0.621], ["O", 0.2712, 0.0209, 0.5244], ["O", 0.1761, 0.3147, 0.5685], ["Mg", 0.1679, 0.5721, 0.7221], ["O", 0.7106, 0.5435, 0.8619], ["Mg", 0.5359, 0.5916, 0.8626], ["Mg", 0.0162, 0.3538, 0.5838], ["O", 0.1937, 0.8453, 0.611], ["O", 0.3919, 0.4665, 0.5426], ["O", 0.4491, 0.4785, 0.4614], ["Mg", 0.2771, 0.7972, 0.773], ["Mg", 0.7808, 0.734, 0.6088], ["O", 0.7627, 0.8011, 0.557], ["O", 0.2914, 0.8023, 0.828], ["O", 0.1977, 0.728, 0.9075], ["O", 0.9622, 0.7436, 0.6081], ["Mg", 0.0671, 0.1805, 0.6374], ["Mg", 0.1093, 0.0368, 0.4981], ["O", 0.4641, 0.7112, 0.8967], ["O", 0.2434, 0.9506, 0.9411], ["O", 0.1313, 0.081, 0.4427], ["Mg", 0.1584, 0.2937, 0.9389], ["O", 0.0508, 0.0513, 0.744], ["O", 0.0482, 0.9498, 0.5447], ["O", 0.5415, 0.5409, 0.7483], ["O", 0.7781, 0.4274, 0.7038], ["Mg", 0.0135, 0.8931, 0.6274], ["O", 0.7946, 0.0366, 0.5266], ["O", 0.1863, 0.4657, 0.7686], ["O", 0.599, 0.6292, 0.438], ["O", 0.4471, 0.2998, 0.7739], ["O", 0.083, 0.5318, 0.6], ["Mg", 0.9681, 0.1671, 0.7746], ["Mg", 0.3311, 0.7418, 0.4919], ["O", 0.7406, 0.4766, 0.9431], ["O", 0.6127, 0.0879, 0.7939], ["O", 0.0267, 0.5099, 0.6945], ["Mg", 0.0207, 0.4345, 0.7817], ["Mg", 0.0262, 0.3431, 0.6948], ["O", 0.2667, 0.2729, 0.4816], ["O", 0.8144, 0.1269, 0.7548], ["O", 0.4268, 0.3893, 0.976], ["Mg", 0.4257, 0.9587, 0.5153], ["O", 0.1242, 0.7507, 0.7512], ["Mg", 0.4972, 0.668, 0.7833], ["Mg", 0.2982, 0.3153, 0.673], ["Mg", 0.8331, 0.1275, 0.6294], ["O", 0.2059, 0.689, 0.4619], ["O", 0.572, 0.1996, 0.8684], ["O", 0.184, 0.0727, 0.8567], ["Mg", 0.4156, 0.8733, 0.7076], ["Mg", 0.1038, 0.8487, 0.9332], ["Mg", 0.3403, 0.7911, 0.9299], ["Mg", 0.0956, 0.6138, 0.4958], ["Mg", 0.6953, 0.1657, 0.9199], ["O", 0.1404, 0.3236, 0.6541], ["O", 0.7213, 0.5301, 0.5149], ["Mg", 0.7777, 0.0681, 0.8122], ["O", 0.56, 0.9517, 0.5504], ["Mg", 0.8222, 0.2671, 0.7203], ["O", 0.5933, 0.411, 0.5971], ["Mg", 0.8005, 0.5981, 0.9068], ["Mg", 0.4607, 0.3457, 0.5734], ["O", 0.2553, 0.6991, 0.5409], ["O", 0.9086, 0.5696, 0.777], ["O", 0.0611, 0.7208, 0.9679], ["O", 0.9431, 0.3891, 0.8289], ["O", 0.872, 0.3695, 0.4448], ["Mg", 0.8008, 0.4803, 0.817], ["O", 0.9275, 0.9938, 0.4612], ["Mg", 0.2529, 0.5213, 0.8185], ["O", 0.7593, 0.764, 0.4699], ["Mg", 0.5156, 0.0671, 0.5912], ["O", 0.5707, 0.743, 0.8262], ["Mg", 0.7295, 0.4667, 0.5694], ["Mg", 0.3547, 0.1658, 0.5109], ["O", 0.7435, 0.0242, 0.9419], ["O", 0.4583, 0.8189, 0.9667], ["Mg", 0.6378, 0.0874, 0.501], ["Mg", 0.5671, 0.2362, 0.8102], ["Mg", 0.5519, 0.3338, 0.6477], ["Mg", 0.2875, 0.9753, 0.8269], ["Mg", 0.662, 0.3757, 0.8718], ["O", 0.9248, 0.1838, 0.677], ["O", 0.7936, 0.5691, 0.6082], ["O", 0.9162, 0.3436, 0.9799], ["O", 0.4986, 0.703, 0.511], ["O", 0.1958, 0.085, 0.6154], ["Mg", 0.325, 0.4366, 0.9008], ["O", 0.8958, 0.4263, 0.5525], ["Mg", 0.8402, 0.6567, 0.5013], ["Mg", 0.1921, 0.9694, 0.5703], ["Mg", 0.0545, 0.4621, 0.8653], ["Mg", 0.938, 0.5769, 0.5763], ["Mg", 0.7317, 0.9691, 0.5763], ["Mg", 0.9155, 0.0368, 0.7091], ["Mg", 0.1245, 0.7152, 0.5755], ["Mg", 0.1277, 0.8202, 0.6989], ["O", 0.9626, 0.5319, 0.9079], ["O", 0.4175, 0.9768, 0.8642], ["O", 0.5818, 0.2702, 0.6988], ["Mg", 0.4669, 0.1809, 0.7273], ["Mg", 0.8502, 0.4266, 0.4981], ["O", 0.4257, 0.7381, 0.6678], ["O", 0.4238, 0.1854, 0.562], ["Mg", 0.9924, 0.6408, 0.6562], ["O", 0.4566, 0.9625, 0.6311], ["Mg", 0.2199, 0.0628, 0.7295], ["Mg", 0.2251, 0.4795, 0.5648], ["Mg", 0.5977, 0.7802, 0.5498], ["O", 0.582, 0.6318, 0.9746], ["O", 0.2244, 0.4051, 0.8571], ["Mg", 0.398, 0.6318, 0.558], ["Mg", 0.928, 0.8386, 0.5562], ["O", 0.2098, 0.4646, 0.9427], ["Mg", 0.9509, 0.087, 0.5594], ["O", 0.9729, 0.3123, 0.7464], ["O", 0.7185, 0.9614, 0.8501], ["Mg", 0.5689, 0.555, 0.4929], ["Mg", 0.1291, 0.3043, 0.5137], ["Mg", 0.4715, 0.2602, 0.9088], ["Mg", 0.6993, 0.8017, 0.8543], ["Mg", 0.5247, 0.8056, 0.6301], ["O", 0.4039, 0.7416, 0.7446], ["O", 0.2519, 0.9652, 0.7735], ["O", 0.5692, 0.2246, 0.9526], ["O", 0.9851, 0.6881, 0.5346], ["O", 0.301, 0.474, 0.698], ["O", 0.6701, 0.0886, 0.6158], ["Mg", 0.4371, 0.8072, 0.8528], ["Mg", 0.5145, 0.443, 0.792], ["O", 0.8903, 0.9807, 0.602], ["Mg", 0.6143, 0.4259, 0.7168], ["O", 0.5004, 0.4331, 0.8979], ["Mg", 0.1543, 0.7493, 0.8544], ["Mg", 0.1869, 0.2425, 0.8656], ["O", 0.3951, 0.304, 0.6283], ["O", 0.9507, 0.5581, 0.4705], ["Mg", 0.2965, 0.0548, 0.9004], ["O", 0.6859, 0.8359, 0.6397]]}, "definitions": "The barrier for holes is the channel's valence edge less the insulator's, and that for electrons is the insulator's conduction edge less the channel's. By our own rule, the glass's valence edge passes over one filled level for every 20 anions, which in oxides usually puts it 0.2 to 0.7 eV under the highest, and with nitrogen can put it further. Its conduction edge passes over up to as many empty levels that are spread over fewer than ten atoms.", "run_times": ["r²SCAN and HSE06 on the channel's crystal in our DFT code (8 atoms): 322 s on 16 vCPUs (Intel Xeon).", "melt, quench and vibrations of the glass with PET-MAD, 6 runs (132 atoms): 2,167 to 2,276 s each on 4 vCPUs (AMD EPYC).", "r²SCAN relaxation of the glass in our DFT code, 6 runs (132 atoms): 111 to 925 s each on 16 vCPUs (AMD EPYC, Intel Xeon).", "levels of the glass in our DFT code, once with HSE06 and twice with dielectric-dependent PBE0, 6 runs (132 atoms): 323 to 548 s each on 16 vCPUs (AMD EPYC).", "melt and quench of the insulator on the channel with PET-MAD, 10 runs (282 atoms): 915 to 1,533 s each on 16 vCPUs (AMD EPYC, Intel Xeon).", "r²SCAN relaxation of the stack in our DFT code, 10 runs (282 atoms): 214 to 809 s each on 16 vCPUs (AMD EPYC, Intel Xeon)."]}